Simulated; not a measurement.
{"fragment": "Mo((CH3)3CN)2(NH3)", "formula": "MoC8H21N3", "face": "β-Mo₂N(001)", "about": "Part of a network of reactions for the thermal atomic layer deposition of Mo2N on itself. The slab was cut from the crystal at rev-vdW-DF2's lattice (a = 4.244, c = 7.987 Å), and is 10.3 Å thick, with its lowest 67% of atoms held and Mo and N outermost. In rev-vdW-DF2 it had the lowest surface energy of 12 endings with the film's own formula, of 8 low-index faces that aren't polar, each in its smallest cell. In rev-vdW-DF2's tests of this slab with Cl, CO and an adatom, a finer k-mesh than the energies' moved an energy of adsorption by up to 0.03 eV (1.3%), a wider cell (where the site was the same) by 0.01 eV (0.4%), and more held layers by 0.01 eV (0.6%), where the percentages are of those energies' mean size. In rev-vdW-DF2 3.5% of the bulk crystal's phonon modes are imaginary, down to 125i cm⁻¹, so it may distort, though this slab didn't. By that functional's static energies this ending would take up more N wherever the film is stable, so a lone fragment here binds to a face that would probably be partly covered. Vibrations are taken on a rigid slab, so by the reduced mass the stretch of a bond to one of its N, other than H's, can be a quarter or more too low. The film is taken to be this form of the crystal, though it may grow in another, or be amorphous.", "method": "Plane-wave PAW DFT. rev-vdW-DF2 made the structures and vibrations, from starts that learned potentials proposed, and r²SCAN+rVV10, optB88-vdW and RPBE are single points on those structures. optB88-vdW is close kin to rev-vdW-DF2, so their agreement shows little, and RPBE has no dispersion, so it binds large fragments too weakly. A star marks what is adsorbed. Each fragment is alone in its cell on a clean face, where a film that grows is crowded and rough. Energies are electronic, with no zero-point energy unless they say so. The slab is Mo108N54, with its lowest 108 atoms held, in a cell of 1.62 nm² by 27.5 Å, with a dipole correction. Its k-mesh is 2×2 shifted for structures and 2×2 shifted for energies, which are extrapolated from a Gaussian smearing of 0.2 eV. Each energy had a search for lower electronic states. rev-vdW-DF2's also tested for a magnet, and the other methods have spin only where it found one. Free molecules and solids were relaxed in rev-vdW-DF2 too, in cells and meshes of their own, and each method has one cutoff for them and the slab. Atoms count as bonded within 1.22 times the sum of their covalent radii plus 0.1 Å, and hollows of different stacking aren't told apart. Wavenumbers are with the slab held still, so by the reduced mass the stretch of a bond to one of its atoms is too low, by up to about half where that atom is much the lighter.", "search": "The learned potential PET-MAD relaxed 112 starts, which were made by docking it at random sites. It then tried 96 changes to the lowest. Another learned potential relaxed 144 more starts. DFT relaxed 4 of the proposed structures.", "known_errors": ["Against 9 binding energies of H, O and small molecules on Ru, Rh and Ir, derived from measurements, the mean absolute error was 0.33 eV (29% of the mean size) in rev-vdW-DF2, 0.49 (43%) in r²SCAN+rVV10, 0.33 (29%) in optB88-vdW and 0.29 (25%) in RPBE. In rev-vdW-DF2, all of them were too strong. RPBE's error is mostly that of NH₃ and two alkanes, which it binds too weakly or not at all. In rev-vdW-DF2, 7 differences between them of over 0.2 eV (0.61 on average) were 25% off, and 100% had the right sign. So rev-vdW-DF2 missed our pass mark (0.2 eV and 25%, with differences under 50% off and 85% right in sign). Trends between faces are barely tested. No measured case had a halogen, a precursor or a large ligand, or was on Mo or a compound.", "In all 26 whole reactions that were checked against tabulated enthalpies (of metal halides, carbonyls and RuO₄), all four methods put the way from the gaseous precursor to the film too far uphill, by a mean 1.6 to 1.9 eV a molecule (47% to 57% of the mean size). Their spread doesn't show this error, and how it's shared among the steps is unknown.", "A random 75 early fragments were searched again, about three times as hard and from another seed. In rev-vdW-DF2 that found a state over 0.1 eV lower (3% of a mean formation energy) in 6 of them, by at most 0.8 eV. The larger ones among them had had about 50 to 65 starts on PET-MAD, where later ones have 112."], "first_starts_that_became_something_else_on_PET-MAD": {"Mo((CH3)3CN)2* + NH3*": 3}, "formation_energy_eV": {"reaction": "Mo(solid) + 8 CH4(g) + 3 NH3(g) → Mo((CH3)3CN)2(NH3)* + 10 H2(g)", "rev-vdW-DF2": 2.72, "r²SCAN+rVV10": 3.2, "optB88-vdW": 2.35, "RPBE": 6.88, "range": "4.53 eV, 120% of their mean size (0.85 eV without RPBE)", "signs": "agree"}, "in_rev-vdW-DF2": {"bonded": "Mo to 4 Mo; N to 1 Mo (×2)", "bonds_to_the_slab_Å": {"Mo1–Mo(s)": [2.52, 2.76, 2.76, 3.1], "N15–Mo(s)": [2.05], "N29–Mo(s)": [2.04]}, "own_bonds_Å": {"C2–C6": 1.54, "C6–C7": 1.54, "C6–C11": 1.54, "Mo1–N15": 1.95, "C6–N15": 1.46, "C16–C20": 1.54, "C20–C21": 1.54, "C20–C25": 1.54, "Mo1–N29": 1.95, "C20–N29": 1.46, "Mo1–N30": 2.32}, "bader_charge_e": -0.62, "bader_charges_e": {"Mo1": 1.07, "C2": 0.02, "C6": 0.39, "C7": 0.02, "C11": -0.0, "N15": -1.16, "C16": 0.02, "C20": 0.39, "C21": 0.02, "C25": -0.0, "N29": -1.16, "N30": -1.05}, "work_function_eV": {"clean": 4.16, "with_it": 3.19}, "d_band_centre_of_the_bonded_atoms_when_clean_eV": -0.31, "largest_move_of_a_slab_atom_Å": 0.17, "wavenumbers_cm-1": "47 51 67 70 73 74 116 119 126 143 157 183 194 201 216 227 247 250 263 268 277 293 314 338 340 361 364 389 390 490 497 499 515 533 547 584 586 768 772 867 868 886 888 920 922 976 980 981 1004 1006 1008 1143 1148 1157 1176 1178 1188 1189 1282 1283 1322 1324 1347 1350 1402 1403 1412 1414 1423 1424 1426 1429 1437 1441 1448 1452 1570 1591 2735 2738 2876 2880 2938 2939 2957 2959 2964 2965 2996 2998 3003 3004 3015 3015 3016 3017 3305 3420 3437", "poses_and_their_eV_above_it_on_the_structures_mesh": [["Mo to 4 Mo; N to 1 Mo (×2)", 0.0], ["Mo to 4 Mo; N to 1 Mo (×2)", 0.02]], "structure_Å": "Mo1 0.00 0.00 1.67; C2 0.98 2.09 4.28; H3 1.29 2.79 5.08; H4 0.09 1.55 4.65; H5 1.79 1.37 4.11; C6 0.66 2.85 2.98; C7 -0.54 3.79 3.20; H8 -1.45 3.22 3.47; H9 -0.34 4.52 4.00; H10 -0.76 4.35 2.27; C11 1.90 3.70 2.63; H12 2.76 3.06 2.40; H13 2.17 4.37 3.46; H14 1.64 4.36 1.77; N15 0.34 1.91 1.91; C16 -0.54 -3.77 3.22; H17 -0.78 -4.33 2.30; H18 -1.44 -3.19 3.51; H19 -0.34 -4.50 4.02; C20 0.66 -2.85 2.98; C21 1.01 -2.09 4.28; H22 0.14 -1.53 4.65; H23 1.32 -2.78 5.07; H24 1.83 -1.38 4.09; C25 1.89 -3.71 2.62; H26 2.16 -4.39 3.45; H27 2.76 -3.09 2.38; H28 1.62 -4.37 1.76; N29 0.34 -1.91 1.91; N30 -1.59 -0.01 3.36; H31 -2.18 -0.82 3.17; H32 -1.33 -0.02 4.35; H33 -2.17 0.82 3.19; Mo(s) -1.65 0.00 -0.23; Mo(s) 2.41 0.00 -0.29; Mo(s) 0.39 -2.06 -0.13; Mo(s) 0.39 2.06 -0.13"}, "doubts": ["Some of these results are doubtful; see the notes after them."], "notes_on_the_results": {"doubts": ["It had the program's warning on its electronic state: density in vacuum."]}, "run_times": ["a search for a fragment's poses with the learned potential PET-MAD (195 atoms): 1,600 s on 16 vCPUs (AMD EPYC).", "relaxations with a learned potential, and not DFT (195 atoms): 62 s on one shared H100.", "rev-vdW-DF2 relaxation of a slab, 5 runs (162 to 195 atoms): 446 to 3,573 s each on 16 vCPUs (AMD EPYC, Intel Xeon).", "rev-vdW-DF2 single point on a slab, with a search for lower electronic states, 3 runs (162 to 195 atoms): 73 to 807 s each on 16 vCPUs (AMD EPYC, Intel Xeon).", "r²SCAN+rVV10 single point on a slab, with a search for lower electronic states, 2 runs (162 to 195 atoms): 229 to 518 s each on 16 vCPUs (AMD EPYC, Intel Xeon).", "optB88-vdW single point on a slab, with a search for lower electronic states, 2 runs (162 to 195 atoms): 88 to 191 s each on 16 vCPUs (Intel Xeon).", "RPBE single point on a slab, with a search for lower electronic states, 2 runs (162 to 195 atoms): 68 to 95 s each on 16 vCPUs (AMD EPYC).", "rev-vdW-DF2 force constants of an adsorbate by finite differences in the DFT code, 6 runs (195 atoms): 1,626 to 3,063 s each on 16 vCPUs (AMD EPYC, Intel Xeon)."]}